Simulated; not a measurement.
{"step": "IrCp(CO)2* → Ir(cyclo[CCHCHCHCH])(CO)2* + H*", "covered_by": "CO*, 9 in the cell, or 5.6 a nm²", "abbreviations": {"Cp": "cyclopentadienyl, C5H5"}, "face": "Ir(111)", "about": "Part of a network of reactions for the thermal atomic layer deposition of Ir on itself. The slab was cut from the crystal at rev-vdW-DF2's lattice (a = 3.859 Å), and is 11.1 Å thick, with its lowest 67% of atoms held. In rev-vdW-DF2's tests of this slab with Cl, CO and an adatom, a finer k-mesh than the energies' moved an energy of adsorption by up to 0.02 eV (1.0%), a wider cell (where the site was the same) by 0.05 eV (2.3%), and more held layers by 0.06 eV (2.9%), where the percentages are of those energies' mean size.", "method": "Plane-wave PAW DFT in our DFT code. rev-vdW-DF2 made the structures and vibrations, from starts that learned potentials proposed, and r²SCAN+rVV10, optB88-vdW and RPBE are single points on those structures. optB88-vdW is close kin to rev-vdW-DF2, so their agreement shows little. RPBE has no dispersion, so it binds large fragments too weakly, to the slab and to each other. A star marks what is adsorbed. Energies are electronic, with no zero-point energy unless they say so. PET-MAD ran with D3 dispersion. The slab is Ir150, with its lowest 100 atoms held, in a cell of 1.61 nm² by 27.5 Å, with a dipole correction. Its k-mesh is 2×2 shifted for structures and 3×3 shifted for energies, which are extrapolated from a Gaussian smearing of 0.2 eV. Each energy had a search for lower electronic states. rev-vdW-DF2's also tested for a magnet, and the other methods have spin only where it found one. In a bond or a structure the slab's atoms are marked (s) and the layer's (l), and z is from the slab's highest atom under the layer alone. Atoms count as bonded within 1.22 times the sum of their covalent radii plus 0.1 Å, and hollows of different stacking aren't told apart. Wavenumbers are with the slab held still, so by the reduced mass the stretch of a bond to one of its atoms is too low, by up to about half where that atom is much the lighter. The layer is held still too, so the stretch of a heavy atom's bond to one of its light atoms can be several times too low. The layer's copies are spectators, and whatever the equation names is added to them. Every structure has that same count, which stay whole on the slab but are arranged anew, and its energy is taken against the layer alone, as its own search arranged it, which needn't be the lowest way. What is added can squeeze the spectators into the rest of a small cell, which can cost more than on a wide face at this coverage. Only a metal atom that is added, bare or in a complex, may bond to spectators, and not if one of its ligands is their like. Any other bond to one counts as another species, and so as another step. Whether such a layer would form, or last at a process's temperature, isn't tested here. Each reactant and product is at its lowest found, in a cell of its own with the whole layer. But IrCp(CO)2* was sought by landing the free molecule, so a lower form may lie behind a barrier. A path may pass through such a form, and the values still count from the given one.", "the_layer_alone_in_rev-vdW-DF2": {"copies_by_their_bonds": {"C to 1 Ir": 9}}, "search": "The learned potential PET-MAD began 18 scans and 40 guesses with the bonds half made, tried tops in 64 further arrangements of the spectators, and refined the lowest. DFT tried 3 of its lowest paths, and a lower one may exist. Moves between sites, of the spectators too, are taken to be faster than the step.", "known_errors": ["Against 15 barriers of small molecules on Ru, Rh, Ir and NiAl, derived from measurements (three are those of functionals that match molecular beams, one of them RPBE), the mean absolute error was 0.41 eV (46% of the mean size) in rev-vdW-DF2, 0.50 (55%) in r²SCAN+rVV10, 0.35 (39%) in optB88-vdW and 0.16 (18%) in RPBE. On average rev-vdW-DF2 put the 7 from the gas 0.56 eV (77%) too low, the 5 splittings on the surface 0.29 eV (31%) too low and the 3 recombinations 0.28 eV (22%) too high. In rev-vdW-DF2, 29 differences between them of over 0.2 eV (0.87 on average) were 58% off, and 86% had the right sign. So rev-vdW-DF2 missed our pass mark (0.2 eV and 25%, with differences under 50% off and 85% right in sign). RPBE met it. Trends between faces are barely tested. No measured case had a halogen, a precursor or a large ligand, or was on Mo or a silicide.", "In all 26 whole reactions that were checked against tabulated enthalpies (of metal halides, carbonyls and RuO₄), all four methods put the way from the gaseous precursor to the film too far uphill, by a mean 1.6 to 1.9 eV a molecule (47% to 57% of the mean size). Their spread doesn't show this error, and how it's shared among the steps is unknown.", "That check is of clean faces. Among spectators only two values were checked, water's binding among O on Ru and CO's barrier to burning among O on Rh (with 0.44 of a layer, against the measured 0.5), and the mean absolute error was 0.18 eV (20% of the mean size) in rev-vdW-DF2, 0.33 (37%) in r²SCAN+rVV10, 0.18 (21%) in optB88-vdW and 0.27 (30%) in RPBE. These are too few for a pass.", "A lower arrangement may exist. A fragment that is no step's reactant has seldom had such a start.", "Of 161 random states and tops on covered faces, a search twice as long from another seed found one lower by over 0.1 eV for 29 (18%), by 1.12 eV at most, and only a higher one for 25. It found one for 1 of the 2 that had none.", "In 14 random cases with no spin in the narrower cells, VASP's r²SCAN+rVV10 gave the saddles' heights over their two ends within 0.008 eV of this program's on average (1.0% of their mean size), and 0.04 eV at worst."], "outcome": "The top is a saddle that was converged on DFT's forces, with a negative curvature along its mode. DFT relaxations from its two sides gave the structures before and after it. Those could stop at 0.05 eV/Å, so either may be a shelf and no true minimum.", "top_above_the_reactants_eV": {"covered": {"rev-vdW-DF2": 0.64, "r²SCAN+rVV10": 0.58, "optB88-vdW": 0.75, "RPBE": 0.61, "range": "0.17 eV, 26% of their mean size (0.17 eV without RPBE)"}, "clean": {"rev-vdW-DF2": 0.69, "r²SCAN+rVV10": 0.62, "optB88-vdW": 0.8, "RPBE": 0.69}}, "top_above_the_free_molecule_eV": {"covered": {"rev-vdW-DF2": -1.85, "r²SCAN+rVV10": -2.49, "optB88-vdW": -1.67, "RPBE": 1.14, "range": "3.63 eV, 203% of their mean size (0.82 eV without RPBE)", "signs": "differ, but only by RPBE's"}, "clean": {"rev-vdW-DF2": -2.86, "r²SCAN+rVV10": -3.46, "optB88-vdW": -2.65, "RPBE": -0.68}}, "rise_of_the_top_from_the_clean_face_eV": {"rev-vdW-DF2": 1.01, "r²SCAN+rVV10": 0.98, "optB88-vdW": 0.98, "RPBE": 1.82, "range": "0.84 eV, 70% of their mean size (0.03 eV without RPBE)", "signs": "agree"}, "entrance": "PET-MAD pressed the molecule through the layer onto the slab and lifted it off in several ways, and DFT relaxed only the highest point of the lowest one or two, with the height of its centre held and springs that keep its bonds from stretching far, which can raise it. A point whose layer then moved by over 0.8 Å is passed over, so the easiest way in may be lower. It lay 4.6 Å from the slab, and at -0.28 eV against the free molecule in rev-vdW-DF2. So no clear barrier over the gas was seen, but the potential may hide one further in.", "rates": {"about": "By transition-state theory, at kT/h over the highest in free energy of the top and the two sides, with no tunnelling, diffusion or count of equivalent paths. Where two fragments meet, a constant is per site, and is to be multiplied by both coverages. The adsorbate's atoms vibrate harmonically on a rigid slab, with imaginary modes and those under 50 cm⁻¹ raised to that, which understates the entropy of what is loosely bound. They leave out the layer's own vibrations and the entropy of its arrangements. The products apart have no energy here, so no rise to them is counted.", "°C": [200, 300, 400], "forward": {"rev-vdW-DF2_zero_point_change_to_the_top_eV": -0.14, "rev-vdW-DF2_prefactor_over_the_top_at_300_°C_per_s": "2.4e+13", "log10_rate_constant_per_s": {"rev-vdW-DF2": [7.9, 8.9, 9.7], "r²SCAN+rVV10": [8.5, 9.4, 10.1], "optB88-vdW": [6.8, 8.0, 8.9], "RPBE": [8.2, 9.2, 9.9], "range": [1.7, 1.4, 1.2], "range_without_RPBE": [1.7, 1.4, 1.2]}}, "from_the_gas": {"about": "Of an ideal gas that is trapped at every collision, and then either leaves or takes this step, on 15 sites a nm². It assumes a free way to where the path begins, which may be a ready hole in the layer, so the real chance may be orders of magnitude lower.", "collisions_per_site_and_s_at_10_Pa": [4600.0, 4100.0, 3800.0], "log10_chance_per_collision_if_the_way_in_is_free": {"rev-vdW-DF2": [0.0, 0.0, 0.0], "r²SCAN+rVV10": [0.0, 0.0, 0.0], "optB88-vdW": [0.0, 0.0, 0.0], "RPBE": [-17.4, -15.3, -13.9], "range": [17.4, 15.3, 13.9], "range_without_RPBE": [0.0, 0.0, 0.0]}}}, "in_rev-vdW-DF2": {"apart": {"IrCp(CO)2*": "Ir to 3 Ir; C to 1 Ir (×5)", "H*": "H to 1 Ir"}, "along_the_path": {"before": {"eV_against_the_top_on_the_structures_mesh": -0.2, "parting_C4–H5_Å": 1.14, "bonded": "Ir to 3 Ir; C to 1 Ir (×3); C to 2 Ir"}, "top": {"eV_against_the_top_on_the_structures_mesh": 0.0, "parting_C4–H5_Å": 1.52, "bonded": "Ir to 3 Ir; C to 1 Ir (×3); C to 2 Ir; H to 1 Ir"}, "after": {"eV_against_the_top_on_the_structures_mesh": -0.25, "parting_C4–H5_Å": 2.41, "bonded": "Ir to 3 Ir; C to 1 Ir (×3); C to 2 Ir; H to 2 Ir"}}, "at_the_top": {"bonds_to_the_slab_Å": {"Ir1–Ir(s)": [2.57, 2.66, 2.83], "C2–Ir(s)": [2.19], "C4–Ir(s)": [2.06, 2.23], "H5–Ir(s)": [1.64], "C6–Ir(s)": [2.37], "C14–Ir(s)": [2.0]}, "own_bonds_Å": {"C2–C4": 1.48, "C4–C6": 1.44, "Ir1–C8": 2.13, "C6–C8": 1.47, "Ir1–C10": 2.17, "C2–C10": 1.5, "C8–C10": 1.46, "Ir1–C12": 1.85, "C12–O13": 1.16, "Ir1–C14": 2.08, "C14–O15": 1.18}, "bader_charge_e": -0.06, "bader_charges_e": {"Ir1": 0.47, "C2": -0.09, "C4": -0.19, "C6": -0.07, "C8": -0.08, "C10": -0.09, "C12": 0.96, "O13": -1.08, "C14": 0.83, "O15": -1.08}, "work_function_eV": {"the_layer_alone": 6.1, "with_it": 5.65}, "wavenumbers_cm-1": "642i 55 64 68 74 93 148 160 213 235 291 296 359 400 407 433 447 476 508 517 540 588 608 755 779 802 843 864 931 953 973 1013 1042 1148 1203 1270 1288 1331 1810 1987 1996 3007 3092 3100 3108", "to_the_nearest_spectators_Å": ["H3–C(l) 2.50", "H5–C(l) 2.54", "H5–C(l) 2.67"], "structure_Å": "Ir1 0.00 0.00 1.98; C2 -3.00 -0.57 1.94; H3 -3.91 -1.05 2.34; C4 -3.16 0.84 1.53; H5 -4.61 1.25 1.52; C6 -2.24 1.67 2.25; H7 -2.32 2.76 2.35; C8 -1.52 0.83 3.21; H9 -1.16 1.22 4.17; C10 -1.87 -0.56 2.92; H11 -1.79 -1.34 3.67; C12 0.98 -1.00 3.19; O13 1.61 -1.66 3.90; C14 1.29 1.63 1.92; O15 1.77 2.33 2.74; Ir(s) -0.24 -1.18 -0.29; Ir(s) -1.59 1.27 0.01; Ir(s) 1.16 1.28 -0.05; Ir(s) -2.95 -1.14 -0.17; Ir(s) -4.35 1.23 -0.10; C(l) -4.30 -3.46 1.80; C(l) -5.59 3.59 1.80; C(l) -7.25 0.91 1.79"}}, "notes": ["In RPBE the reactant lies above the free molecule at this structure, so barriers and rates from that state mean little there."], "doubts": ["Some of these results are doubtful; see the notes after them."], "notes_on_the_results": {"doubts": ["IrCp(CO)2* has a ring that lies on the surface, and holds its Ir by only one carbon, so it's well on the way to splitting.", "IrCp(CO)2* on the clean face has a ring that lies on the slab, and holds its Ir by only one carbon, so it's well on the way to splitting."]}, "run_times": ["a search for a fragment's layers with the learned potential PET-MAD (212 atoms): 5,103 s on 16 vCPUs (AMD EPYC).", "anneals by molecular dynamics, and relaxations with a learned potential, and not DFT (168 atoms): 141 s on one shared H100.", "relaxations with a learned potential, and not DFT (168 atoms): 1 s on one shared H100.", "rev-vdW-DF2 relaxation of a slab in our DFT code, 4 runs (168 atoms): 200 to 463 s each on 16 vCPUs (AMD EPYC, Intel Xeon).", "a run of our DFT code that needed more memory, 2 runs (168 to 183 atoms): 475 to 529 s each on 16 vCPUs (Intel Xeon).", "rev-vdW-DF2 single point on a slab in our DFT code, with a search for lower electronic states, 2 runs (168 to 183 atoms): 722 to 750 s each on 32 vCPUs (AMD EPYC).", "a search for a fragment's poses with the learned potential PET-MAD (165 atoms): 2,507 s on 16 vCPUs (AMD EPYC).", "a search for a step's saddles with the learned potential PET-MAD, 2 runs (165 to 183 atoms): 1,190 to 2,131 s each on 16 vCPUs (AMD EPYC).", "a search for a fragment's poses among spectators with the learned potential PET-MAD (183 atoms): 1,578 s on 16 vCPUs (Intel Xeon).", "rev-vdW-DF2 search for a saddle and its ends in our DFT code, with the learned potential PET-MAD choosing the steps (183 atoms): 7,443 s on 16 vCPUs (Intel Xeon).", "r²SCAN+rVV10 single point on a slab in our DFT code, with a search for lower electronic states, 2 runs (168 to 183 atoms): 779 to 873 s each on 16 vCPUs (AMD EPYC, Intel Xeon).", "optB88-vdW single point on a slab in our DFT code, with a search for lower electronic states, 2 runs (168 to 183 atoms): 336 to 376 s each on 16 vCPUs (AMD EPYC, Intel Xeon).", "RPBE single point on a slab in our DFT code, with a search for lower electronic states, 2 runs (168 to 183 atoms): 168 to 273 s each on 16 vCPUs (AMD EPYC, Intel Xeon).", "rev-vdW-DF2 single point on a slab in our DFT code, with a search for lower electronic states (168 atoms): 240 s on 16 vCPUs (Intel Xeon).", "rev-vdW-DF2 force constants of an adsorbate by finite differences in our DFT code, 3 runs (183 atoms): 1,616 to 3,690 s each on 16 vCPUs (AMD EPYC, Intel Xeon)."]}